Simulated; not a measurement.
{"formula": "Ba3ZnNb2O9", "space_group": "P-3m1", "property": "point defect", "of": {"defect": "Ba vacancy", "site": ["Ba", "2d", "1/3", "2/3", 0.3352]}, "method": {"name": "HSE06 supercell at one k-point, with the atoms held where r²SCAN left them after a search in PBEsol, and corrected for its size", "program": "VASP 6.6.1, with our DFT code for the band gap and the permittivities, and pydefect 0.10.1 for the correction"}, "notes": ["At a charge of 0 or above, the vacancy's holes can bond the anions around it in many ways. So further starting structures brought those anions together, or moved one towards the empty site. The most promising new structures, if any, were also relaxed in r²SCAN, and count where it finds them clearly lower. A still lower one isn't ruled out.", "Only the nearest neighbours are listed, so longer bonds may be left out.", "The remaining notes are on the crystal's structure and ground state.", "In a wide-gap oxide of Ti, V, Nb, Ta, Mo or W, the gap in r²SCAN is typically 0 to 15% below the measured edge of absorption, by our tests."], "caution": "Some of these results are doubtful; see the notes after them.", "values": {"host_band_gap_eV": 4.35, "stable_charges": [4, 3, 2, -2], "further_charges_may_be_stable": true, "transition_levels": [{"charges": "+4/+3", "above_valence_band_eV": null, "below_conduction_band_eV": null}, {"charges": "+3/+2", "above_valence_band_eV": null, "below_conduction_band_eV": null}, {"charges": "+2/-2", "above_valence_band_eV": 1.0, "below_conduction_band_eV": 3.35}]}, "structure": {"cell": {"a": 5.789, "c": 7.11}, "sites": [["Ba", "1a", 0, 0, 0], ["Ba", "2d", "1/3", "2/3", 0.3352], ["Zn", "1b", 0, 0, 0.5], ["Nb", "2d", "1/3", "2/3", 0.8227], ["O", "3e", 0.5, 0, 0], ["O", "6i", 0.1722, 0.8278, 0.6757]], "relaxed_in": "r²SCAN", "starting_structure": "a calculated one from the Materials Project"}, "ground_state": {"method": "r²SCAN", "program": "our DFT code", "energy_above_hull_meV_per_atom": 0, "magnetic_order": "none"}, "notes_on_the_results": {"notes": ["Charges from +4 to −2 were calculated, in a supercell of 90 atoms whose images lie 10.0 Å apart. There, at one mean-value k-point, away from Γ, VASP relaxed 37 defect structures with PBEsol, and then, with r²SCAN, the best at each charge that the defect held. A relaxation stops, often at its first step in the second functional, once it is predicted to gain under 4 meV more in the first or 8 meV in the second, and that gain is counted. One that runs out of steps may have up to 50 meV left. The size correction (after Kumagai and Oba) uses a static permittivity of 36 to 60 by axis. Of two sites it is on the one that is lowest at a charge of −2, by 0.36 eV in PBEsol. Its other charges were started only there, and on another site its levels may differ.", "VASP then ran HSE06 on seven of the defect's structures and on the perfect cell, with the atoms held. Those are the states that were stable in r²SCAN or might become so, and the hybrid hasn't tested any other charge. The valence-band top is the perfect cell's highest level, moved by r²SCAN's step from its k-point to the true top, and the gap of 4.4 eV is HSE06's by our DFT code.", "A hybrid can put a charge's structures and spins in another order than r²SCAN does, and tends to favour bonds between anions. So any other one that r²SCAN had relaxed was to be repeated too, if by r²SCAN's differences of energy it would come within 0.2 eV of being stable in HSE06, or within 0.8 eV where it has more such bonds than r²SCAN's choice. None came so near.", "As the Fermi level rises through the gap, the defect's charge goes from +4 to +3, then +2, then −2. (+2/−2) lies 1.00 eV above the valence-band top and 3.35 eV below the conduction-band bottom. It takes more than one electron at once (negative U), and there the charge +1 lies 0.41 eV higher, 0 lies 0.29 eV higher and −1 lies 0.37 eV higher.", "At a charge of −2, its 12 nearest O (at first 2.90 Å away) move about 0.1 Å outwards, and its 4 nearest Nb (at first 3.47 to 3.53 Å away) move about 0.1 Å inwards. At a charge of +2, one O atom nearby moves 2.5 Å towards the site, and then has 2 O at 1.48 Å. At a charge of +3, with one unpaired electron and 93% of the atoms' spin on three O, one O atom nearby moves 2.5 Å, into the empty site, and then has 2 O at 1.38 Å. At a charge of +4, one O atom nearby moves 2.6 Å, into the empty site, and then has 2 O at 1.48 Å, and 5 atoms have between them formed 3 O–O bonds of 1.48 to 1.53 Å.", "At a charge of +3, HSE06 leaves a force of 2.1 eV/Å, net of any in the perfect cell, on an atom, so that state might gain up to some tenths of an eV by relaxing.", "The study in r²SCAN has these doubts, which the hybrid hasn't tested. With the Fermi level at the valence-band top, Zn on Ba's site and a distant vacancy of Zn together may cost less, so there this vacancy may turn into such a pair.", "The charge +3 is stable by only 0.09 eV, which is within this method's error, so it may not be stable at all. In the study in r²SCAN, the last hole at a charge of +4 is bound hardly more deeply, if at all, than one that traps itself in the perfect crystal, which gains 0.48 eV with its self-interaction avoided. So it may belong or pass to the host, and that charge may not be stable. In such a compound of Nb, HSE06's gap may be too wide as well as too narrow, and the levels' depths err with it.", "At one or more charges, the potentials at the distant atoms, on which the correction for the supercell's size is aligned, disagree among themselves. So that correction is unusually uncertain there, and the values that it's likeliest to spoil aren't given."], "on_the_method": {"known_error": "This sort of defect wasn't checked systematically, but donors' levels deeper than 0.1 eV were 0.3 eV from measured ones on average, and anion vacancies' 0.5 eV."}}, "run_times": {"this_property": ["Our DFT code, r²SCAN single point (15 atoms, 4×4×4 k-mesh): 7 s on 4 vCPUs (AMD EPYC).", "Our DFT code, HSE06 single point with band energies (15 atoms, 36 k-points, bands at 2 k-points): 39 s on 16 vCPUs (AMD EPYC).", "Our DFT code, r²SCAN single point with band energies (15 atoms, 100 k-points, bands at 4 k-points): 12 s on 4 vCPUs (AMD EPYC).", "Our DFT code, r²SCAN DFPT Γ-point phonons, permittivity and Born charges with their ground state (15 atoms, 4×4×4 k-mesh, further k-points of its own for the field's response): 24 s on 16 vCPUs (AMD EPYC).", "pydefect, finite-size charge corrections, 43 runs: 2 to 10 s each on 4 vCPUs, summing to 2.3 min.", "Its runs, timed or not, include those on the perfect crystal, and the semilocal search for the defect's structures."]}}